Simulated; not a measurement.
{"material": "amorphous SiO₂/largely crystalline HfO₂ with an oxide layer of 75% P and 25% Pa", "family": "dipole layers between amorphous silica and largely crystalline hafnia", "design": {"dopant": "P", "codopant": "Pa", "share": 25}, "added_cations_1e14_per_cm2": {"P": 5.44, "Pa": 1.81}, "method": "Learned potentials made this structure. NEP89 quenched the two films, and PET-MAD relaxed them, and then, with every mass set to 25 u, melted the middle of the stack at 5000 K, held it at 3200 K for 4.5 ps, cooled it to 1400 K in 9 ps and then to 100 K, and relaxed it. r²SCAN at 500 eV (PAW, Γ point, dipole correction) then relaxed it for up to 12 steps, towards 0.12 eV/Å. Atoms tagged 0 stayed where the potentials put them, and those tagged 2 moved as one body. The undoped stacks' and crystalline oxides' values were calculated beforehand in the DFT code, with the same PAW files. A threshold shift is the vacuum step of a blank, which is the same stack with a layer of HfO₂, less this stack's. In trials with P alone, no chain of bonds joined the silica to the hafnia in 3 of 16 cells. The shift of such a cell is that of two separate faces with the oxide between them, and not of a bonded gate stack.", "check_against_measurements": "This method missed its check: for six elements, differences between mean shifts were 0.32 V off, where 0.25 was allowed and predicting no change gives 0.44. That supports a large change's direction, and not its size. The other quantities are unchecked. No measured shift was compared for P. No measured shift was compared for Pa.", "limits": "There is no silicon channel, gate metal or fixed charge, and the layer was put at the interface by hand. The potentials have no explicit long-range electrostatics. PET-MAD's energies favour large dipoles more than r²SCAN's do, so it probably exaggerates differences between layers. The slab's free faces can set its gap. The melt's height is fixed by an assumed volume for each oxide, which the added thickness mostly repeats.", "note": "This is one small glass. Its step scatters from glass to glass by 0.6 to 1.2 V, depending on the layer, so only the mean of many is a prediction. A state's shares are as the DFT code divides it among the atoms, and another division would give other shares.", "zero_of_the_shifts": "The blank only adds HfO₂ to HfO₂, which should shift nothing, yet its vacuum step lies 0.26 ± 0.05 V from that of the stack with no layer, for an unknown cause. So the zero of these shifts is unsure by about that much, and those from the blank were mostly more negative than the measured ones.", "threshold_shift_of_all_cells_V": {"mean": -0.594, "standard_error": 0.094, "cells": 126, "mean_from_the_stack_with_no_layer": -0.326}, "r2SCAN": {"vacuum_step_hafnia_less_silica_eV": -1.148, "slab_gap_eV": 2.87, "highest_filled_state_shares": {"Si": 0.0, "O": 0.95, "Hf": 0.05, "P": 0.0, "Pa": 0.0}, "lowest_empty_state_shares": {"Si": 0.0, "O": 0.09, "Hf": 0.01, "P": 0.0, "Pa": 0.9}, "threshold_shift_V": -0.647, "largest_force_left_eV_per_angstrom": 0.707, "dopants": {"P": {"effective_coordination_number": 3.88, "oxygen_bond_angstrom": 1.536, "share_of_its_oxygens_on_Si": 0.1, "share_of_its_oxygens_on_Hf": 0.62}, "Pa": {"effective_coordination_number": 3.69, "oxygen_bond_angstrom": 2.06, "share_of_its_oxygens_on_Si": 0.12, "share_of_its_oxygens_on_Hf": 0.75}}, "Si_O_Si_bridges": 45, "oxygens_on_one_Si": 6, "O_O_bonds": 0}, "structure_from_the_learned_potentials": {"cell_angstrom": [10.5, 10.5, 30.0], "elements": "Si O O Si O O Si O O O O O O O O O O O Si Si O Si O O O O Si Si O O Si O O Si Si O Si O Si Si O O O O Si Si O O O O O O O Si Si O O O Si Si Si O O Si O O O Si O O O Si O O O O Hf O O O O Hf O O O O Hf O O O O O O Hf O Hf O O Hf O O O O Hf Hf Hf Hf Hf O Hf Hf Hf Hf O Hf Hf Hf O Hf O O O O Hf O Hf O O O O O O O O O O Hf O O Hf O Hf O O O O O P P O P P O O O P O O O O O Pa O O O O O O O O P Pa", "tags": "0010011010001101100100001001101110110010011110000110110111001001011101011112112111121122221212222122122211212111212211221112211122121222112221121111111111111111111111111111", "positions_angstrom": [[9.808, 4.388, 5.936], [6.827, 3.411, 7.73], [9.922, 5.456, 14.32], [0.954, 9.727, 6.384], [6.502, 7.398, 5.388], [4.992, 6.6, 9.765], [3.001, 4.494, 9.081], [2.878, 5.903, 8.292], [8.678, 7.479, 9.716], [0.759, 0.532, 5.398], [5.803, 4.938, 5.94], [9.678, 7.114, 7.392], [5.342, 0.566, 13.428], [4.198, 1.573, 11.288], [9.866, 4.404, 7.551], [3.083, 8.27, 9.385], [9.733, 1.327, 11.812], [4.779, 7.23, 7.225], [6.358, 0.833, 6.372], [8.576, 0.471, 11.093], [8.28, 4.0, 5.542], [10.03, 7.358, 5.829], [0.396, 3.266, 5.444], [7.738, 0.859, 7.271], [6.092, 4.215, 10.199], [0.888, 8.255, 5.703], [6.811, 3.658, 6.134], [10.023, 6.933, 10.497], [2.267, 10.117, 11.144], [4.859, 0.7, 7.088], [0.085, 4.247, 8.965], [2.786, 7.851, 12.195], [7.905, 4.486, 12.84], [3.263, 0.778, 7.522], [5.788, 3.236, 8.944], [3.438, 4.758, 10.641], [3.914, 7.117, 8.568], [10.159, 9.804, 7.406], [5.625, 0.937, 10.78], [6.037, 6.415, 6.583], [4.265, 3.652, 8.549], [10.44, 3.819, 12.372], [5.889, 1.676, 9.363], [1.62, 3.744, 8.826], [4.988, 5.299, 10.752], [0.844, 1.93, 6.249], [7.196, 6.24, 7.742], [6.655, 10.052, 5.391], [10.175, 5.834, 5.262], [1.625, 2.153, 11.115], [0.132, 5.682, 9.684], [2.39, 1.992, 6.812], [0.687, 8.055, 10.589], [2.761, 1.088, 10.679], [7.415, 8.677, 5.785], [5.546, 9.833, 11.007], [9.898, 3.152, 9.94], [3.055, 0.976, 9.094], [9.21, 0.554, 7.918], [8.287, 7.394, 8.16], [0.082, 2.607, 11.322], [6.299, 2.237, 5.527], [8.869, 8.301, 5.141], [2.246, 8.52, 10.804], [10.222, 1.77, 7.448], [9.542, 6.35, 11.925], [7.119, 1.201, 11.503], [6.381, 4.595, 13.336], [7.6, 8.695, 7.427], [8.927, 0.378, 9.509], [2.43, 9.941, 7.052], [9.457, 5.011, 12.865], [5.987, 5.433, 21.143], [2.787, 8.032, 21.079], [4.503, 2.837, 18.999], [6.264, 9.061, 24.848], [2.824, 4.138, 19.24], [1.176, 0.36, 19.149], [2.766, 9.064, 24.85], [4.268, 10.38, 19.092], [2.096, 3.564, 17.2], [6.594, 9.563, 12.727], [9.699, 2.912, 20.92], [4.51, 6.658, 22.846], [7.87, 4.213, 19.25], [4.426, 5.387, 19.068], [4.509, 2.66, 24.422], [9.762, 6.622, 24.807], [1.012, 9.383, 23.037], [2.762, 3.809, 24.859], [3.557, 9.079, 15.994], [6.26, 1.368, 24.793], [0.583, 8.201, 19.536], [2.763, 10.498, 23.316], [1.005, 1.412, 22.837], [6.264, 10.499, 23.32], [4.508, 1.408, 22.836], [5.746, 7.404, 16.175], [9.764, 0.002, 23.323], [9.764, 9.066, 24.854], [9.662, 0.28, 21.195], [4.513, 9.381, 23.031], [8.013, 1.412, 22.84], [4.514, 7.914, 24.426], [9.733, 4.613, 19.578], [8.14, 1.642, 20.729], [1.01, 2.66, 24.427], [2.493, 9.463, 19.608], [6.257, 3.809, 24.849], [0.864, 1.551, 20.661], [4.895, 8.702, 17.569], [6.003, 4.152, 19.647], [8.015, 7.915, 24.427], [1.242, 5.472, 19.25], [6.261, 5.249, 23.326], [2.761, 5.25, 23.332], [4.504, 6.869, 20.59], [8.468, 0.72, 16.339], [1.013, 7.916, 24.432], [9.76, 1.37, 24.797], [2.897, 5.432, 21.146], [2.668, 2.667, 20.644], [2.736, 0.233, 21.214], [9.762, 5.252, 23.333], [8.016, 6.66, 22.844], [10.26, 7.137, 15.264], [6.715, 10.495, 20.958], [6.227, 2.498, 20.812], [8.013, 4.134, 23.04], [8.017, 9.383, 23.034], [10.205, 4.575, 17.4], [2.763, 6.621, 24.803], [3.449, 7.902, 18.648], [2.758, 1.367, 24.788], [1.012, 4.136, 23.045], [6.266, 6.619, 24.797], [4.399, 1.43, 20.472], [10.297, 7.881, 17.168], [4.508, 4.132, 23.034], [8.011, 2.663, 24.427], [9.76, 3.811, 24.859], [1.264, 6.671, 20.82], [9.998, 5.646, 21.254], [1.008, 6.663, 22.849], [7.377, 9.984, 14.614], [6.052, 7.829, 19.092], [8.356, 9.548, 11.835], [5.136, 1.816, 14.306], [7.048, 0.262, 15.85], [1.801, 6.728, 15.266], [6.61, 7.062, 14.969], [9.833, 7.974, 18.603], [7.907, 3.138, 16.779], [8.851, 9.127, 18.869], [8.09, 7.311, 15.189], [0.624, 3.378, 17.471], [10.324, 2.152, 16.846], [6.377, 10.06, 16.996], [9.089, 6.729, 19.101], [6.077, 7.832, 13.706], [8.597, 1.554, 18.681], [7.505, 8.481, 20.531], [6.191, 1.53, 15.521], [0.64, 3.027, 19.024], [5.411, 5.409, 12.311], [0.542, 8.654, 14.278], [6.343, 5.536, 14.687], [3.778, 2.026, 14.781], [5.814, 3.086, 13.634], [5.955, 8.051, 21.555], [8.725, 2.019, 17.227], [2.623, 8.307, 14.345]]}, "structure_after_r2SCAN": {"cell_angstrom": [10.5, 10.5, 30.0], "elements": "Si O O Si O O Si O O O O O O O O O O O Si Si O Si O O O O Si Si O O Si O O Si Si O Si O Si Si O O O O Si Si O O O O O O O Si Si O O O Si Si Si O O Si O O O Si O O O Si O O O O Hf O O O O Hf O O O O Hf O O O O O O Hf O Hf O O Hf O O O O Hf Hf Hf Hf Hf O Hf Hf Hf Hf O Hf Hf Hf O Hf O O O O Hf O Hf O O O O O O O O O O Hf O O Hf O Hf O O O O O P P O P P O O O P O O O O O Pa O O O O O O O O P Pa", "tags": "0010011010001101100100001001101110110010011110000110110111001001011101011112112111121122221212222122122211212111212211221112211122121222112221121111111111111111111111111111", "positions_angstrom": [[9.808, 4.388, 5.936], [6.827, 3.411, 7.73], [10.168, 5.635, 14.274], [0.954, 9.727, 6.384], [6.502, 7.398, 5.388], [5.024, 6.63, 9.719], [3.022, 4.509, 9.103], [2.878, 5.903, 8.292], [8.687, 7.502, 9.71], [0.759, 0.532, 5.398], [5.803, 4.938, 5.94], [9.678, 7.114, 7.392], [5.443, 0.772, 13.488], [4.213, 1.602, 11.301], [9.866, 4.404, 7.551], [3.108, 8.3, 9.359], [9.769, 1.407, 11.825], [4.779, 7.23, 7.225], [6.358, 0.833, 6.372], [8.621, 0.548, 11.093], [8.28, 4.0, 5.542], [10.03, 7.358, 5.829], [0.396, 3.266, 5.444], [7.738, 0.859, 7.271], [6.116, 4.225, 10.186], [0.888, 8.255, 5.703], [6.811, 3.658, 6.134], [10.066, 6.99, 10.448], [2.301, 10.144, 11.164], [4.859, 0.7, 7.088], [0.109, 4.29, 8.958], [2.8, 7.864, 12.134], [8.052, 4.612, 12.885], [3.263, 0.778, 7.522], [5.789, 3.235, 8.945], [3.503, 4.801, 10.65], [3.914, 7.117, 8.568], [10.159, 9.804, 7.406], [5.659, 0.978, 10.818], [6.037, 6.415, 6.583], [4.265, 3.652, 8.549], [10.551, 3.893, 12.388], [5.885, 1.678, 9.375], [1.639, 3.761, 8.846], [5.055, 5.358, 10.723], [0.844, 1.93, 6.249], [7.196, 6.24, 7.742], [6.655, 10.052, 5.391], [10.175, 5.834, 5.262], [1.657, 2.183, 11.109], [0.18, 5.744, 9.632], [2.39, 1.992, 6.812], [0.703, 8.141, 10.5], [2.787, 1.115, 10.678], [7.415, 8.677, 5.785], [5.6, 9.891, 11.136], [9.921, 3.226, 9.965], [3.069, 0.973, 9.097], [9.21, 0.554, 7.918], [8.287, 7.394, 8.16], [0.127, 2.679, 11.333], [6.299, 2.237, 5.527], [8.869, 8.301, 5.141], [2.265, 8.553, 10.76], [10.222, 1.77, 7.448], [9.642, 6.418, 11.886], [7.168, 1.289, 11.495], [6.504, 4.768, 13.263], [7.6, 8.695, 7.427], [8.956, 0.425, 9.513], [2.43, 9.941, 7.052], [9.611, 5.128, 12.873], [6.012, 6.578, 20.959], [2.815, 9.203, 20.789], [4.495, 4.1, 18.863], [6.262, 10.236, 24.656], [2.84, 5.341, 19.034], [1.236, 1.5, 18.913], [2.764, 10.238, 24.658], [4.314, 11.762, 19.158], [2.12, 4.493, 17.048], [6.716, 9.744, 12.836], [9.647, 4.059, 20.737], [4.509, 7.833, 22.654], [7.877, 5.361, 18.877], [4.439, 6.625, 18.846], [4.507, 3.835, 24.23], [9.761, 7.797, 24.615], [1.011, 10.557, 22.845], [2.761, 4.983, 24.668], [3.969, 9.203, 15.44], [6.258, 2.542, 24.601], [0.627, 9.293, 19.231], [2.761, 11.672, 23.125], [1.003, 2.587, 22.645], [6.263, 11.673, 23.128], [4.507, 2.582, 22.644], [5.95, 7.389, 16.298], [9.762, 1.177, 23.131], [9.762, 10.24, 24.663], [9.686, 1.415, 21.001], [4.512, 10.555, 22.839], [8.011, 2.586, 22.649], [4.513, 9.089, 24.235], [9.715, 5.718, 19.42], [8.12, 2.762, 20.537], [1.008, 3.835, 24.235], [2.652, 10.699, 19.36], [6.256, 4.984, 24.658], [0.853, 2.639, 20.458], [5.127, 9.028, 17.142], [6.04, 5.355, 19.419], [8.014, 9.089, 24.236], [1.183, 6.578, 19.038], [6.259, 6.423, 23.134], [2.76, 6.424, 23.14], [4.544, 8.047, 20.433], [8.607, 1.408, 16.326], [1.012, 9.091, 24.24], [9.759, 2.544, 24.606], [2.903, 6.621, 20.923], [2.572, 3.917, 20.446], [2.636, 1.444, 21.055], [9.761, 6.427, 23.141], [8.014, 7.835, 22.653], [10.353, 7.159, 15.498], [6.85, 11.584, 20.751], [6.269, 3.686, 20.593], [8.012, 5.309, 22.848], [8.015, 10.558, 22.843], [10.286, 5.584, 17.059], [2.761, 7.796, 24.611], [3.576, 9.142, 18.343], [2.757, 2.542, 24.596], [1.01, 5.31, 22.853], [6.264, 7.793, 24.606], [4.325, 2.748, 20.401], [10.222, 8.794, 16.91], [4.506, 5.306, 22.843], [8.009, 3.837, 24.235], [9.758, 4.986, 24.667], [1.264, 7.835, 20.602], [10.005, 6.779, 21.064], [1.007, 7.838, 22.657], [7.75, 10.49, 14.512], [6.163, 8.764, 18.973], [8.41, 9.632, 11.841], [5.237, 2.088, 14.255], [7.31, 0.778, 15.714], [1.923, 7.147, 15.507], [6.784, 7.117, 15.041], [9.845, 9.02, 18.355], [7.983, 3.897, 16.342], [8.87, 10.182, 18.646], [8.251, 7.302, 15.322], [0.648, 4.321, 17.277], [10.383, 3.083, 16.653], [6.548, 10.452, 16.737], [9.1, 7.805, 18.936], [6.349, 8.033, 13.867], [8.605, 2.612, 18.484], [7.557, 9.593, 20.381], [6.405, 1.998, 15.376], [0.515, 4.1, 18.808], [5.597, 5.622, 12.22], [0.45, 8.594, 14.146], [6.414, 5.66, 14.637], [3.925, 2.31, 14.83], [5.805, 3.303, 13.421], [5.959, 9.257, 21.37], [8.777, 2.871, 16.997], [2.461, 8.569, 14.199]]}, "run_times": ["melt and quench of 2 cells with the learned potential PET-MAD, 64 runs (172 atoms): 2,131 to 17,304 s each on 4 vCPUs (AMD EPYC, Intel Xeon).", "r²SCAN relaxation, 128 runs (172 atoms): 285 to 2,963 s each on 16 vCPUs (AMD EPYC, Intel Xeon).", "HSE06 single point, 4 runs (172 atoms): 396 to 627 s each on 16 vCPUs (AMD EPYC)."]}